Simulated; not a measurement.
{"formula": "RbYMnTe3", "space_group": "Cmcm", "property": "band gap", "method": {"name": "HSE06, without phonons or spin–orbit coupling, but for the values that name the coupling", "program": "dft", "known_error": "In our tests on eight chalcogenides of divalent manganese, HSE06 missed the measured gap by 0.3 eV on average, and was about 1 eV too narrow in the one oxide."}, "notes": ["Whether the gap is direct is judged in the zone of the magnetic cell, which is twice as large as the crystal's primitive cell and folds its bands.", "That is with the moments along c, and is only an estimate, since a magnet's band edges may be other states in the two methods.", "The remaining notes are on the crystal's structure and ground state.", "r²SCAN+rVV10 can choose the wrong magnetic order, or give one to a crystal that really has none."], "caution": "The crystal's structure or ground state is in some doubt; see the notes after the results.", "values": {"band_gap_eV": 2.2, "gap_type": "indirect", "least_direct_gap_eV": 2.32, "band_gap_with_spin_orbit_eV": 2.02}, "structure": {"cell": {"a": 4.417, "b": 15.949, "c": 11.675}, "sites": [["Rb", "4c", 0, 0.2534, 0.25], ["Y", "4a", 0, 0, 0], ["Mn", "4c", 0, 0.5383, 0.25], ["Te", "4c", 0, 0.9353, 0.25], ["Te", "8f", 0, 0.3708, 0.5561]], "relaxed_in": "r²SCAN+rVV10", "starting_structure": "a calculated one, made by putting other elements into a structure from the Materials Project or the Crystallography Open Database and relaxing it with the learned potential PET-OMat"}, "ground_state": {"method": "r²SCAN+rVV10", "program": "dft", "energy_above_hull_meV_per_atom": 0, "band_gap_eV": 1.74, "band_gap_with_spin_orbit_eV": 1.56, "magnetic_order": "antiferromagnetic"}, "notes_on_the_results": {"notes": ["The gap with spin–orbit coupling is HSE06's, less the 0.18 eV that the coupling takes from the gap in r²SCAN+rVV10 on this structure.", "The remaining notes are on the crystal's structure and ground state.", "The ground state's band edges weren't searched for again with spin–orbit coupling, so its gap with that may be too wide."]}, "run_times": {"this_property": ["HSE06 single point with band energies (24 atoms, 8 k-points, bands at 4 k-points, spin-polarised): 66 s on 32 vCPUs (AMD EPYC).", "PBEsol+U single point (24 atoms, 4 k-points, spin-polarised): 10 s on 4 vCPUs (AMD EPYC 9R45).", "HSE06 single point (24 atoms, 8 k-points, spin-polarised): 4.7 min on 32 vCPUs (AMD EPYC).", "Together these used 3.1 vCPU-hours."]}}